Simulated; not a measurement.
{"material": "amorphous As₃₀Ge₂₄Te₂₆S₂₀", "nominal_atomic_percent": {"As": 30.0, "Ge": 24.0, "S": 20.0, "Te": 26.0}, "how_its_cells_were_made": "A learned potential (a NEP) cooled 6 melts of about 100 atoms (starting temperature 1200 K) at 0.7 K/ps, under 0.3 GPa, and another, PET-MAD, annealed them. VASP, in r²SCAN+rVV10 without spin, then relaxed each glass's atoms and volume at 0 K. The melts were cooled under a load, which was chosen to bring six trial glasses near their measured densities. So fast a quench leaves more disorder than a real glass has, and the composition may really crystallise or unmix.", "cell": "Number 3 of 6. One cell's values scatter about the glass's.", "atoms_in_the_cell": {"As": 30, "Ge": 24, "S": 20, "Te": 26}, "structure": {"method": "A learned potential's quench, last relaxed in r²SCAN+rVV10 by our DFT code.", "cubic_cell_side_angstrom": 14.289, "positions_angstrom": {"As": [[3.53, 0.07, 13.39], [7.73, 13.1, 11.27], [2.07, 5.58, 6.43], [2.45, 1.65, 0.73], [9.0, 10.68, 7.61], [9.68, 8.68, 12.82], [9.63, 12.02, 12.5], [3.36, 5.12, 12.97], [7.87, 8.56, 6.93], [2.38, 7.11, 8.34], [3.36, 1.74, 4.45], [14.12, 8.93, 6.26], [4.5, 5.51, 6.04], [7.27, 11.99, 2.48], [1.38, 7.37, 0.48], [12.22, 0.09, 4.94], [8.31, 10.46, 13.9], [12.69, 10.93, 6.83], [3.25, 11.34, 12.17], [9.32, 10.74, 1.97], [4.68, 3.58, 0.16], [1.9, 3.35, 7.53], [1.58, 3.71, 9.92], [12.91, 12.16, 1.16], [10.71, 12.76, 2.13], [0.89, 6.07, 10.01], [8.73, 3.01, 9.45], [13.05, 5.5, 8.88], [11.26, 1.22, 11.42], [10.96, 5.23, 13.31]], "Ge": [[13.62, 12.42, 5.06], [8.75, 7.38, 8.97], [14.2, 5.64, 14.0], [5.65, 1.05, 8.56], [6.99, 2.24, 5.49], [12.51, 7.36, 7.39], [4.63, 7.73, 4.98], [0.06, 1.19, 5.68], [11.69, 6.59, 5.15], [5.53, 2.57, 10.57], [8.32, 13.44, 4.34], [0.94, 6.94, 3.01], [10.6, 4.22, 3.56], [1.73, 13.93, 8.44], [0.32, 9.31, 13.75], [3.78, 4.28, 10.7], [5.67, 6.71, 1.53], [0.27, 0.41, 12.55], [4.5, 9.9, 1.82], [6.05, 9.61, 12.03], [4.57, 3.91, 4.17], [1.05, 11.44, 11.09], [7.85, 0.02, 7.9], [9.56, 13.59, 0.12]], "S": [[1.32, 11.62, 8.91], [7.46, 13.7, 0.96], [5.51, 2.82, 7.14], [7.31, 3.9, 11.0], [0.1, 9.42, 11.5], [13.31, 2.11, 11.79], [4.72, 8.22, 0.23], [10.8, 3.2, 10.37], [6.22, 0.31, 4.67], [0.48, 0.46, 0.48], [1.33, 4.08, 13.17], [6.8, 3.79, 3.87], [14.23, 11.67, 2.99], [9.2, 13.77, 9.63], [4.21, 13.7, 8.52], [12.7, 6.39, 12.45], [13.67, 12.75, 11.94], [9.69, 6.24, 4.27], [2.27, 0.7, 11.58], [12.58, 4.62, 4.62]], "Te": [[2.17, 11.09, 0.28], [11.08, 8.62, 9.22], [13.05, 8.51, 3.85], [9.07, 5.05, 7.81], [10.53, 10.45, 5.41], [6.98, 5.0, 0.09], [11.84, 14.05, 7.48], [12.42, 4.1, 0.9], [4.7, 6.32, 9.37], [9.8, 1.74, 13.6], [4.02, 0.33, 2.33], [1.11, 2.74, 3.66], [2.62, 9.02, 3.79], [5.74, 1.47, 12.94], [1.78, 13.18, 5.75], [6.71, 11.09, 9.93], [7.66, 7.41, 11.43], [9.38, 1.64, 6.44], [7.14, 12.19, 6.46], [9.72, 7.05, 0.58], [6.74, 8.12, 3.44], [3.55, 5.32, 2.24], [13.61, 3.13, 7.62], [5.33, 9.2, 7.07], [12.24, 9.72, 0.44], [3.61, 8.93, 11.15]]}}, "density": {"method": "The volume that VASP's r²SCAN+rVV10 gave after the learned potential's quench.", "known_error": "It was about 4% under the measured density in 32 chalcogenide glasses and films.", "g_per_cm3": 4.52}, "thermal_conductivity": {"method": "Calculated by the harmonic theory of Allen and Feldman, in r²SCAN+rVV10 without spin, by our plane-wave PAW DFT code. That relaxed the cell's atoms again at its volume, to 0.003 eV/Å, and found its force constants by perturbation theory, at 300 eV and Γ. They were interpolated to 4×4×4 wavevectors, with the long-ranged forces of the Born charges. A mode's diffusivity sums its couplings to the others by the heat flux, and we gave that sum's delta function a Gaussian's standard deviation of 0.44 meV, which is four spacings of the lower half of the modes. The modes have Bose–Einstein statistics, and the structure is frozen at every temperature. Anharmonicity, the long free paths of sound waves, any electrons' heat and a film's interfaces are left out.", "known_error": "It usually reads low, and it failed its check on changes. For about 35 chalcogenide glasses and films at room temperature, it gave a median of about 0.75 of the measured value, and 0.6 to 1.15 for eight in ten. Most bulk selenides read about 0.7, as did Ge₂Sb₂Te₅, the best-measured film, while one laboratory's films and two Te-rich glasses mostly read high. It followed the changes among bulk Ge–Ga–Se glasses, but among like tellurides it did worse than assuming none. Other temperatures are unchecked, and many such glasses soften or crystallise below 600 K.", "at_300_k_w_per_m_k": 0.154, "along_x_y_and_z_at_300_k_w_per_m_k": [0.162, 0.14, 0.159], "by_temperature_w_per_m_k": {"100 K": 0.14, "150 K": 0.148, "200 K": 0.151, "250 K": 0.153, "300 K": 0.154, "400 K": 0.155, "500 K": 0.155, "600 K": 0.156}}, "dielectric_response": {"method": "Perturbation theory in r²SCAN+rVV10 by our DFT code, on one shifted k-point, with the ions' part from the harmonic modes at Γ. One soft mode can dominate that part in a cell.", "known_error": "These weren't checked against measurements, and defect levels in a quenched cell's gap can inflate them. In 99 chalcogenide cells the electronic constant was a median 6% above that of a method in VASP, and the static one 9%. In this cell, the program warned that the k-points may be too few for this response.", "electronic_dielectric_constant": 11.8, "static_dielectric_constant": 19.3, "mean_born_charges_e": {"As": 0.53, "Ge": 2.08, "S": -1.95, "Te": -1.03}}, "run_times": ["r²SCAN+rVV10 relaxation, perturbation theory with a field and Allen–Feldman sums in our DFT code (100 atoms): 834 s on 16 vCPUs (AMD EPYC)."]}